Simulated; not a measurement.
{"formula": "SbF3", "space_group": "Ama2", "property": "Bader charges", "method": {"name": "r²SCAN+rVV10, with Bader's analysis of the density", "program": "our DFT code", "known_error": "In our tests on over 100 crystals, our DFT code's and VASP's mean charges of an element differed by 0.01 e in the median, and by about 0.3 e at most, in perchlorates, where our DFT code's match a calculation with all the electrons."}, "notes": ["A Bader charge is not an oxidation state: in a salt it's usually smaller, and in an alloy it also counts how the atoms share the space.", "Our own script averages the atoms' charges, and gives any maximum of the density on a bond between two like atoms of a non-metal or metalloid to those atoms.", "The values leave out spin–orbit coupling.", "The remaining notes are on the crystal's structure and ground state.", "The gap of a halide in r²SCAN+rVV10 is typically 25 to 35% too narrow, by our tests."], "values": {"mean_charges_e": {"Sb": 2.28, "F": -0.76}, "mean_basin_volumes_Å3": {"Sb": 17.9, "F": 14.7}}, "structure": {"cell": {"a": 7.207, "b": 7.296, "c": 4.722}, "sites": [["Sb", "4b", 0.25, 0.2061, 0], ["F", "4b", 0.25, 0.4616, 0.1397], ["F", "8c", 0.0715, 0.2945, 0.7154]], "relaxed_in": "r²SCAN+rVV10", "starting_structure": "a measured one from the Crystallography Open Database"}, "ground_state": {"method": "r²SCAN+rVV10", "program": "our DFT code", "energy_above_hull_meV_per_atom": 0, "magnetic_order": "none"}, "notes_on_the_results": {"notes": ["The remaining notes are on the crystal's structure and ground state.", "Its volume ends 7% smaller than in the measured structure from which it began. The calculation leaves out thermal and zero-point expansion."]}, "run_times": {"this_property": ["Our DFT code, r²SCAN+rVV10 single point with Bader charges (8 atoms, 288 k-points): 13 s on 4 vCPUs (AMD EPYC)."]}}